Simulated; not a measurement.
{"formula": "Pr3AsS5Cl2", "space_group": "Cc", "property": "phonon spectrum", "method": {"name": "harmonic phonons by finite displacements in r²SCAN", "program": "Our DFT code for the forces and phonopy 4.13 for the dynamical matrices, with our own scripts for the force constants, their interpolation and the sums", "known_error": "In our tests of r²SCAN on insulators without moments, the highest optical frequency at Γ, without any longitudinal shift, was typically 1.3% from the measured one (91 crystals) and the entropy at 298 K 1.2% (62), with nine in ten within about 6 and 4%, but one soft polar mode was 30% too low. Those tests had phonopy's usual interpolation, and not this one, which hasn't been tested against measurement. It's least sure for the softest sound waves, which it can make too stiff or too soft, and so for the displacements, above all in layers, chains or molecules."}, "notes": ["The force constants are from frozen waves at 6 distinct wavevectors, on a superlattice that is at least 13 Å across.", "The LO–TO splitting is from Born charges and ε∞ found by perturbation theory in our DFT code with r²SCAN.", "The optical frequencies at Γ are without the shift of the longitudinal modes.", "The sums over the modes are given whether or not the crystal survives to each temperature, and leave out anharmonicity and thermal expansion.", "The sums also lack the part of the 4f electrons that are held in the core.", "An instability between the calculated wavevectors could be missed, as could a weak one to a uniform strain.", "The Debye temperature is that of a Debye spectrum with the same mean frequency, and can lie far from the usual one, which rests on the sound waves.", "Wavevectors q are in the reciprocal axes of the conventional cell.", "Our tests of these vibrations against measurement had no crystal with a partly filled 4f shell in the core.", "The remaining notes are on the crystal's structure and ground state.", "Pr is calculated as trivalent, with its 4f electrons held in the core, so their moment and levels are left out. Its PAW file is pslibrary's, regenerated with an added f projector that was set by agreement with VASP.", "The gap in r²SCAN is usually too narrow, but the 4f levels that are left out, above all Pr's and Tb's, can really lie inside a wide gap, and make the real one narrower still."], "values": {"has_imaginary_modes": false, "highest_frequency_cm-1": 371, "optical_frequencies_at_gamma_cm-1": [51, 55, 64, 65, 71, 74, 84, 85, 86, 92, 95, 95, 96, 104, 105, 112, 113, 117, 118, 124, 125, 127, 127, 135, 140, 141, 144, 152, 162, 170, 174, 179, 182, 187, 189, 193, 195, 200, 201, 206, 214, 216, 222, 231, 232, 235, 239, 248, 251, 261, 262, 270, 273, 282, 296, 304, 304, 330, 333, 334, 349, 366, 369], "highest_longitudinal_frequency_at_gamma_cm-1": 371, "frequencies_at_zone_boundary_cm-1": {"q = (1, 0, 0)": [24, 34, 37, 39, 57, 62, 68, 70, 79, 82, 82, 86, 88, 90, 95, 99, 103, 107, 109, 115, 116, 118, 125, 126, 127, 132, 134, 143, 144, 147, 152, 161, 169, 177, 180, 184, 191, 192, 193, 194, 201, 204, 205, 214, 218, 222, 227, 236, 239, 240, 248, 259, 259, 270, 275, 282, 291, 296, 305, 306, 330, 334, 334, 358, 366, 369], "q = (1/2, 1/2, 0)": [41, 50, 53, 58, 64, 66, 69, 71, 73, 76, 86, 89, 90, 95, 98, 101, 104, 108, 111, 111, 116, 117, 121, 124, 126, 128, 134, 136, 140, 145, 151, 154, 169, 171, 181, 183, 188, 191, 193, 201, 204, 206, 210, 214, 221, 226, 231, 233, 239, 240, 245, 254, 260, 268, 268, 279, 292, 296, 303, 307, 329, 340, 343, 349, 367, 368], "q = (1/2, 1/2, 1/2)": [47, 54, 56, 62, 65, 68, 70, 72, 74, 78, 79, 81, 84, 90, 96, 98, 103, 105, 107, 109, 113, 115, 117, 121, 132, 134, 140, 144, 147, 152, 154, 156, 173, 174, 182, 183, 191, 192, 195, 197, 206, 207, 213, 214, 225, 228, 231, 234, 239, 244, 251, 256, 259, 263, 271, 272, 282, 287, 302, 305, 334, 335, 339, 340, 369, 369], "q = (0, 0, 1/2)": [50, 50, 54, 54, 59, 59, 74, 74, 75, 75, 83, 83, 93, 93, 100, 100, 106, 106, 109, 109, 116, 116, 123, 123, 130, 130, 136, 136, 139, 139, 150, 150, 175, 175, 182, 182, 187, 187, 197, 197, 204, 204, 210, 210, 226, 226, 236, 236, 241, 241, 257, 257, 264, 264, 278, 278, 285, 285, 305, 305, 335, 335, 340, 340, 371, 371], "q = (1, 0, 1/2)": [51, 51, 57, 57, 63, 63, 67, 67, 82, 82, 84, 84, 89, 89, 98, 98, 107, 107, 112, 112, 118, 118, 124, 124, 131, 131, 136, 136, 138, 138, 147, 147, 177, 177, 182, 182, 189, 189, 196, 196, 203, 203, 213, 213, 225, 225, 234, 234, 244, 244, 255, 255, 269, 269, 273, 273, 284, 284, 307, 307, 333, 333, 341, 341, 371, 371]}, "dispersion_cm-1": {"(ζ, 0, 0)": {"ζ = 0": [0, 0, 0, 51, 57, 64, 70, 71, 75, 84, 85, 86, 92, 95, 95, 97, 105, 107, 112, 113, 119, 120, 125, 126, 127, 132, 135, 140, 141, 146, 152, 162, 170, 177, 179, 184, 187, 190, 193, 196, 200, 204, 206, 215, 219, 222, 231, 235, 238, 241, 248, 259, 261, 270, 270, 282, 295, 296, 304, 306, 330, 333, 334, 358, 366, 369], "ζ = 1/2*": [14, 19, 33, 45, 51, 65, 68, 72, 78, 82, 84, 86, 91, 92, 96, 97, 104, 107, 112, 115, 116, 119, 125, 126, 127, 133, 134, 142, 143, 146, 152, 161, 169, 177, 180, 184, 189, 191, 193, 195, 200, 204, 206, 214, 218, 222, 229, 236, 238, 240, 248, 259, 260, 270, 272, 282, 294, 296, 305, 306, 330, 334, 334, 358, 366, 369], "ζ = 1": [24, 34, 37, 39, 57, 62, 68, 70, 79, 82, 82, 86, 88, 90, 95, 99, 103, 107, 109, 115, 116, 118, 125, 126, 127, 132, 134, 143, 144, 147, 152, 161, 169, 177, 180, 184, 191, 192, 193, 194, 201, 204, 205, 214, 218, 222, 227, 236, 239, 240, 248, 259, 259, 270, 275, 282, 291, 296, 305, 306, 330, 334, 334, 358, 366, 369]}, "(0, ζ, 0)": {"ζ = 0": [0, 0, 0, 51, 55, 64, 65, 71, 74, 84, 85, 87, 92, 95, 95, 96, 104, 106, 112, 113, 117, 119, 124, 126, 127, 133, 138, 141, 142, 144, 153, 162, 170, 174, 179, 182, 189, 189, 194, 195, 200, 201, 214, 216, 222, 227, 231, 232, 239, 244, 250, 251, 262, 269, 272, 273, 288, 299, 304, 305, 331, 333, 349, 352, 365, 369], "ζ = 1/2*": [41, 51, 54, 57, 62, 67, 68, 71, 75, 76, 86, 90, 90, 95, 95, 102, 106, 108, 110, 112, 115, 117, 121, 123, 126, 129, 133, 138, 139, 145, 151, 154, 169, 171, 181, 182, 188, 191, 193, 201, 204, 206, 211, 213, 221, 227, 229, 236, 238, 239, 245, 255, 260, 267, 269, 279, 292, 296, 302, 307, 329, 340, 343, 349, 367, 368], "ζ = 1": [24, 34, 37, 39, 57, 62, 68, 70, 79, 82, 82, 86, 88, 90, 95, 99, 103, 107, 109, 115, 116, 118, 125, 126, 127, 132, 134, 143, 144, 147, 152, 161, 169, 177, 180, 184, 191, 192, 193, 194, 201, 204, 205, 214, 218, 222, 227, 236, 239, 240, 248, 259, 259, 270, 275, 282, 291, 296, 305, 306, 330, 334, 334, 358, 366, 369]}, "(0, 0, ζ)": {"ζ = 0": [0, 0, 0, 51, 55, 64, 65, 71, 75, 84, 86, 86, 92, 95, 95, 97, 105, 106, 113, 113, 117, 119, 125, 125, 127, 127, 135, 140, 142, 145, 152, 162, 170, 175, 179, 183, 187, 193, 194, 198, 200, 201, 206, 215, 217, 228, 231, 235, 235, 248, 248, 260, 261, 270, 273, 282, 283, 296, 304, 311, 330, 334, 338, 351, 369, 371], "ζ = 1/4*": [28, 30, 50, 53, 56, 66, 67, 73, 74, 80, 81, 84, 91, 93, 96, 99, 106, 107, 109, 112, 118, 121, 126, 126, 128, 128, 138, 138, 140, 142, 147, 158, 171, 176, 179, 184, 186, 191, 195, 199, 201, 204, 205, 214, 221, 229, 230, 237, 238, 245, 250, 261, 263, 267, 276, 279, 281, 294, 304, 309, 332, 335, 337, 347, 370, 371], "ζ = 1/2": [50, 50, 54, 54, 59, 59, 74, 74, 75, 75, 83, 83, 93, 93, 100, 100, 106, 106, 109, 109, 116, 116, 123, 123, 130, 130, 136, 136, 139, 139, 150, 150, 175, 175, 182, 182, 187, 187, 197, 197, 204, 204, 210, 210, 226, 226, 236, 236, 241, 241, 257, 257, 264, 264, 278, 278, 285, 285, 305, 305, 335, 335, 340, 340, 371, 371]}}, "density_of_states": {"bin_width_cm-1": 20, "percent_of_modes": [0, 1, 5, 9, 9, 10, 8, 6, 3, 9, 7, 7, 5, 6, 3, 3, 4, 2, 3]}, "mean_frequency_cm-1": 178, "mean_frequency_by_element_cm-1": {"Pr": 108, "As": 178, "S": 233, "Cl": 146}, "debye_temperature_of_the_mean_frequency_K": 342, "widest_gap_cm-1": 14, "branch_groups": [{"branches": 32, "range_cm-1": [0, 162], "kinetic_energy_percent": {"Pr": 50, "Cl": 25, "S": 13, "As": 12}}, {"branches": 28, "range_cm-1": [169, 315], "kinetic_energy_percent": {"S": 76, "Cl": 15}}, {"branches": 4, "range_cm-1": [329, 359], "kinetic_energy_percent": {"S": 71, "As": 27}}, {"branches": 2, "range_cm-1": [365, 371], "kinetic_energy_percent": {"S": 78, "As": 21}}], "zero_point_energy_meV_per_atom": 33.2, "vibrational_free_energy_meV_per_atom": {"50 K": 33, "100 K": 29, "200 K": 10, "298 K": -20, "600 K": -153, "1000 K": -389}, "vibrational_entropy_J_per_K_mol_atoms": {"50 K": 3.8, "100 K": 11.5, "200 K": 24.4, "298 K": 33.3, "600 K": 50.0, "1000 K": 62.6}, "isochoric_heat_capacity_J_per_K_mol_atoms": {"50 K": 7.3, "100 K": 15.1, "200 K": 21.3, "298 K": 23.2, "600 K": 24.5, "1000 K": 24.8}, "isochoric_specific_heat_at_298_K_J_per_g_K": 0.35, "mean_on_site_force_constant_N_per_m": {"Pr": 121, "As": 191, "S": 114, "Cl": 51}, "rms_displacement_along_one_axis_at_298_K_Å": {"Pr": 0.095, "As": 0.096, "S": 0.099, "Cl": 0.135}, "rms_displacement_along_one_axis_at_0_K_Å": {"Pr": 0.037, "As": 0.043, "S": 0.052, "Cl": 0.063}, "rms_displacement_by_axis_at_298_K_Å": {"Pr": {"a": 0.099, "b": 0.095, "c": 0.091}, "As": {"a": 0.101, "b": 0.094, "c": 0.094}, "S": {"a": 0.097, "b": 0.1, "c": 0.1}, "Cl": {"a": 0.153, "b": 0.127, "c": 0.125}}}, "structure": {"cell": {"a": 22.158, "b": 6.982, "c": 7.1, "beta": 98.95}, "sites": [["Pr", "4a", 0, 0.2025, 0], ["Pr", "4a", 0.1533, 0.208, 0.6494], ["Pr", "4a", 0.2997, 0.2105, 0.1339], ["As", "4a", 0.4536, 0.1902, 0.9435], ["S", "4a", 0.0304, 0.4235, 0.6646], ["S", "4a", 0.0736, 0.0546, 0.3287], ["S", "4a", 0.2295, 0.0553, 0.3947], ["S", "4a", 0.3864, 0.0499, 0.4705], ["S", "4a", 0.4187, 0.4164, 0.1294], ["Cl", "4a", 0.1606, 0.3925, 0.0153], ["Cl", "4a", 0.2845, 0.3993, 0.7682]], "relaxed_in": "r²SCAN", "starting_structure": "a calculated one from the Materials Project"}, "ground_state": {"method": "r²SCAN", "program": "our DFT code", "energy_above_hull_meV_per_atom": 0, "magnetic_order_without_4f_moments": "none"}, "notes_on_the_results": {"notes": ["For the interpolation, each force constant, apart from the dipoles' part, which is summed by Ewald's method, is shared among its pair's periodic images, with weights that fall as the seventh power of their distance, and the shares are then adjusted to meet Born and Huang's conditions of rotational invariance and zero stress. That leaves the modes at the superlattice's own wavevectors as they were calculated.", "The zone's boundary is listed only where a wave doubles the cell. The softest mode there has 53% of its kinetic energy on Pr, 24% on S and 18% on As, and moves the atoms mostly along b.", "The dispersion's lines are in the reciprocal axes of the conventional cell, and run from Γ up to the wave that doubles the primitive cell. A point with * is interpolated, which is least sure for the lowest branches, and can make a real mode imaginary, or an imaginary one real. At ζ = 0 the longitudinal modes have their shift for that direction."]}, "run_times": {"this_property": ["Our DFT code, r²SCAN single point, 301 runs: from 9 s (22 atoms, 48 k-points) to 2.8 min (44 atoms, 24 k-points) on 16 vCPUs, summing to 3.4 h.", "Our DFT code, r²SCAN DFPT permittivity and Born charges with their ground state (22 atoms, 32 k-points, 128-point k-mesh for the field's response in a reduced basis): 6.6 min on 16 vCPUs (Intel Xeon).", "phonopy, phonon spectrum and thermal properties from given force constants (22 atoms): 17 s on 4 vCPUs (Intel Xeon).", "phonopy, phonon spectrum and thermal properties from given force constants (22 atoms): 59 s on 1 vCPU (Intel Xeon).", "phonopy, phonon density of states from given force constants (22 atoms): 18 s on 1 vCPU (Intel Xeon).", "phonopy, phonon dispersion from given force constants (22 atoms): 1 s on 1 vCPU (Intel Xeon).", "Together these used 56 vCPU-hours."]}}